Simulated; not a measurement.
{"formula": "MgMnTe2", "space_group": "P-4m2", "property": "effective masses", "method": {"name": "r²SCAN+rVV10 without spin–orbit coupling or phonons, as the bare bands' conductivity masses, averaged over each edge's carriers at 300 K", "program": "The DFT code and BoltzTraP2 26.3.1", "known_error": "We have no test on magnets, whose masses depend strongly on the functional."}, "notes": ["A carrier's mass is the harmonic mean over directions.", "The distance to the next band is the least at one k-point, among the states within 0.1 eV of the edge.", "Spin–orbit coupling on its heavy atoms can change the masses markedly.", "The moments are held in their order, which a real crystal may have lost at 300 K. Another order, even of nearly the same energy, can halve or double a heavy mass.", "The remaining notes are on the crystal's structure and ground state.", "Without a U, the gap in r²SCAN+rVV10 of a compound with moments on an open d shell can be several times too narrow.", "With spin–orbit coupling a gap in r²SCAN+rVV10 is usually too narrow, so it needn't be nearer the real one than the gap without.", "r²SCAN+rVV10 can choose the wrong magnetic order, or give one to a crystal that really has none."], "caution": "Some of these results are doubtful; see the notes after them.", "values": {"electron_mass_mₑ": 1.7, "electron_masses_by_direction_mₑ": {"in the ab plane": 1.3, "along c": 5.8}, "electron_density_of_states_mass_mₑ": 3.2, "effective_density_of_conduction_states_at_300_K_per_cm3": 1.5e+20, "distance_to_the_next_conduction_band_of_its_spin_eV": 0.01, "hole_mass_mₑ": 1.9, "hole_masses_by_direction_mₑ": {"in the ab plane": 2.1, "along c": 1.6}, "hole_density_of_states_mass_mₑ": 3.4, "effective_density_of_valence_states_at_300_K_per_cm3": 1.6e+20, "distance_to_the_next_valence_band_of_its_spin_eV": 0.0}, "structure": {"cell": {"a": 4.495, "c": 6.363}, "sites": [["Mg", "1a", 0, 0, 0], ["Mn", "1c", 0.5, 0.5, 0.5], ["Te", "2g", 0, 0.5, 0.2576]], "relaxed_in": "r²SCAN+rVV10", "starting_structure": "a calculated one from the Materials Project"}, "ground_state": {"method": "r²SCAN+rVV10", "program": "dft", "energy_above_hull_meV_per_atom": 19, "magnetic_order": "antiferromagnetic"}, "notes_on_the_results": {"notes": ["HSE06 puts a band edge in another valley, so the masses may differ from these.", "The magnetic cell is twice as large as the crystal's primitive cell. That folds the bands, so the next band can be the same one, brought from another wavevector."]}, "run_times": {"this_property": ["r²SCAN+rVV10 single point with band energies, 6 runs (8 atoms, 147 k-points, spin-polarised): from 10 s (bands at 50 k-points) to 50 s (bands at 320 k-points) on 16 vCPUs (AMD EPYC), summing to 3.2 min.", "r²SCAN+rVV10 single point with band energies (8 atoms, 147 k-points, bands at 1 k-point, spin-polarised): 15 s on 4 vCPUs (AMD EPYC).", "BoltzTraP2, band interpolation and Boltzmann transport (8 atoms, 18 bands, 453 irreducible k-points): 19 s on 4 vCPUs (AMD EPYC).", "Together these used 53 vCPU-minutes."]}}